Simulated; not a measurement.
{"formula": "ZrVMo14", "space_group": "Cmmm", "property": "electric field gradients and quadrupole couplings", "method": {"name": "r²SCAN", "program": "dft", "known_error": "In our tests on 74 crystals, 83 quadrupole couplings of various elements lay typically 10% from the measured ones, and within 25% four times in five, though small ones can be far off."}, "notes": ["The gradients are for atoms at rest. Vzz is the tensor's principal value of largest size. A coupling is the size of eQVzz/h, for the isotope's tabulated quadrupole moment Q (Stone, IAEA, INDC(NDS)-0833, 2021). A site's number counts its element's sites in the structure's order."], "caution": "Some of these results are doubtful; see the notes after them.", "structure": {"cell": {"a": 6.314, "b": 8.947, "c": 8.942}, "sites": [["Zr", "2a", 0, 0, 0], ["V", "2b", 0.5, 0, 0], ["Mo", "2c", 0.5, 0, 0.5], ["Mo", "2d", 0, 0, 0.5], ["Mo", "4e", 0.25, 0.25, 0], ["Mo", "4f", 0.25, 0.25, 0.5], ["Mo", "8n", 0, 0.2516, 0.2506], ["Mo", "8o", 0.2539, 0, 0.2548]], "relaxed_in": "r²SCAN", "starting_structure": "a calculated one from the Alexandria database"}, "values": {"sites": {"Zr": {"Vzz_1e21_V_per_m2": -0.66, "asymmetry": 0.25, "isotope": "91Zr", "quadrupole_coupling_size_MHz": 2.82, "highest_NQR_line_MHz": 0.837}, "V": {"Vzz_1e21_V_per_m2": -0.71, "asymmetry": 0.97, "Vzz_axis": "along a", "isotope": "51V", "quadrupole_coupling_size_MHz": 0.893, "highest_NQR_line_MHz": 0.172}, "Mo1": {"Vzz_1e21_V_per_m2": 0.93, "asymmetry": 0.08, "isotope": "95Mo", "quadrupole_coupling_size_MHz": 0.495, "highest_NQR_line_MHz": 0.148}, "Mo2": {"Vzz_1e21_V_per_m2": null}, "Mo3": {"Vzz_1e21_V_per_m2": 5.03, "asymmetry": 0.12, "isotope": "95Mo", "quadrupole_coupling_size_MHz": 2.68, "highest_NQR_line_MHz": 0.8}, "Mo4": {"Vzz_1e21_V_per_m2": -0.67, "asymmetry": 0.47, "isotope": "95Mo", "quadrupole_coupling_size_MHz": 0.356, "highest_NQR_line_MHz": 0.103}, "Mo5": {"Vzz_1e21_V_per_m2": -0.7, "asymmetry": 0.16, "isotope": "95Mo", "quadrupole_coupling_size_MHz": 0.375, "highest_NQR_line_MHz": 0.112}, "Mo6": {"Vzz_1e21_V_per_m2": 2.7, "asymmetry": 0.17, "isotope": "95Mo", "quadrupole_coupling_size_MHz": 1.43, "highest_NQR_line_MHz": 0.428}}}, "ground_state": {"method": "r²SCAN", "program": "dft", "energy_above_hull_meV_per_atom": 38, "magnetic_order": "none"}, "notes_on_the_results": {"notes": ["In 10²¹ V/m², Vzz comes out as +0.19 (asymmetry 0.78) at Mo2. That isn't given as a value, since it changes much with the k-points.", "At V, a coarser mesh of k-points changes the gradient by 11%.", "By Löwdin's projections, V's d orbitals hold 3.81 electrons, and dxy + dx²−y² − (dxz + dyz)/2 − dz² is −0.02, with z along the axis of Vzz. These counts move charge from anions to cations, so they compare only between sites with like neighbours, and to about 0.03 electron. A positive imbalance makes Vzz more positive, but uneven p orbitals, which aren't counted, often outweigh it.", "At Zr, Mo1, Mo3, Mo4, Mo5 and Mo6, a coarser mesh of k-points may change the gradient by up to a quarter, or by 0.04 × 10²¹ V/m² where it is small.", "Where the asymmetry is near 1, Vzz's sign and axis say little."]}, "run_times": {"this_property": ["r²SCAN single point with electric field gradients, 2 runs (16 atoms): 12 s (360 k-points) and 38 s (800 k-points) on 16 vCPUs.", "r²SCAN single point (16 atoms, 864 k-points): 36 s on 16 vCPUs (AMD EPYC).", "Together these used 23 vCPU-minutes."]}}